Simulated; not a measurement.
{"material": "amorphous Al₆₉Zn₁₈Si₁₃ oxide", "family": "silicate glasses and oxynitrides", "design": {"base": "Al", "second": "Si", "second_percent": 13, "third": "Zn", "third_percent": 18, "fourth": null, "fourth_percent": 0, "nitrogen": 0}, "nominal_atomic_percent": {"Al": 27.88, "O": 59.6, "Si": 5.25, "Zn": 7.27}, "method": "One cell of this glass, which learned potentials quenched from the melt and DFT then relaxed. One cell's values scatter about the glass's. Springs kept the hot anions from pairing. So fast a quench leaves more disorder than a real glass has, and the composition may really crystallise or unmix. VASP then calculated the cells in r²SCAN+rVV10 at one k-point, without spin. A cell counts as relaxed if no force is over 0.15 eV/Å. A learned potential proposes how the ions follow a strain or a field, and directions in which it slides are pinned. That can leave one cell's modulus a fifth too high. The moduli are Voigt's averages, an upper bound. Neighbours are counted within 1.32 times the cation's usual distance to its three nearest anions, and their means are over the cations. The mean bond length averages each kind of bond's median. The formation energy is from the elements' crystals and molecules, whose runs had their own cutoff and k-meshes, with no correction. The electrons' responses are plain r²SCAN's. The spectrum is of independent electrons on a finer mesh, with the empty bands raised by HSE06's shift. Tauc's line is fitted where α is 30,000 to 200,000 per cm, and no gap is given where it ends well below the cells' lowest transitions. The index is at 633 nm, from ε∞ in a finite field, with that spectrum's dispersion.", "check_against_measurements": {"summary": "Against measurements on dense films and bulk glasses of oxides and oxynitrides, this method's mean error, and its root-mean-square error in a change, were: density 1% low and 5% (45 cases); Young's modulus 18% low and 21% (29 cases); index 1% high and 3% (34 cases); dielectric constant κ 3% low and 37% (76 cases); Tauc gap 13% low and 23% (31 cases, and 1 with no value). Over amorphous materials of all sorts, they were 1% high and 2% for 50 bond lengths, and 1% high and 13% for 53 coordination numbers. No formation energy or thermal conductivity was compared.", "properties": {"density": {"bar": "met", "least_change_taken_as_resolved": "12%"}, "Young's modulus": {"bar": "missed, with an error in a change of 21% (23% among films), against a bar of 11% and 64% for predicting no change", "least_change_taken_as_resolved": "26%"}, "refractive index": {"bar": "missed, with an error in a change of 4.1% among films, against a bar of 3.5% and 19% for predicting no change", "least_change_taken_as_resolved": "7%"}, "dielectric constant κ": {"bar": "missed, with an error in a change of 37% (45% among films), against a bar of 15% and 90% for predicting no change", "least_change_taken_as_resolved": "57%"}, "Tauc gap": {"bar": "missed, with an error in a change of 23%, against a bar of 9% and 39% for predicting no change", "least_change_taken_as_resolved": "26%"}, "mean bond length": {"bar": "missed, with an error in a change of 2.7% among films, against a bar of 2% and 22% for predicting no change", "least_change_taken_as_resolved": "4%"}, "mean coordination number": {"bar": "missed, with an error in a change of 13% (15% among films), against a bar of 10% and 69% for predicting no change", "least_change_taken_as_resolved": "17%"}}}, "atoms_in_the_cell": {"Al": 28, "O": 59, "Si": 5, "Zn": 7}, "density_g_per_cm3": 3.33, "youngs_modulus_gpa": 120.195, "mean_coordination": 4.35, "mean_bond_length_angstrom": 1.814, "formation_energy_ev_per_atom": -2.925, "static_dielectric_constant": 7.884, "refractive_index": 1.674, "tauc_gap_ev": 4.673, "bulk_modulus_gpa": 99.848, "shear_modulus_gpa": 46.251, "electronic_dielectric_constant": 2.755, "hse06_gap_between_levels_at_gamma_ev": 4.701, "failures": [], "structure_from_the_learned_potential": {"cubic_cell_side_angstrom": 10.466, "positions_angstrom": {"Al": [[5.969, 8.379, 0.105], [9.253, 0.559, 6.158], [8.452, 2.151, 3.538], [8.089, 9.598, 2.012], [9.398, 4.377, 1.197], [10.295, 3.974, 7.658], [2.983, 8.828, 1.543], [0.318, 2.71, 5.138], [1.632, 0.359, 10.312], [8.037, 2.904, 6.428], [2.497, 3.592, 7.402], [6.159, 1.947, 1.252], [1.696, 5.65, 5.561], [5.96, 3.743, 3.943], [7.335, 3.27, 9.764], [9.459, 5.32, 4.023], [8.431, 8.267, 4.975], [1.321, 3.191, 10.407], [1.079, 6.373, 0.584], [9.293, 1.313, 1.0], [1.754, 7.181, 3.528], [5.689, 7.235, 7.763], [5.59, 9.612, 5.996], [0.978, 8.859, 5.884], [5.573, 5.251, 1.277], [3.17, 0.543, 7.229], [1.593, 6.408, 8.016], [7.837, 8.836, 7.86]], "O": [[3.229, 0.797, 4.068], [6.946, 2.8, 8.068], [1.325, 8.743, 4.142], [5.305, 1.479, 9.992], [5.951, 5.275, 3.02], [5.654, 10.255, 4.412], [0.69, 4.656, 0.751], [6.435, 6.768, 0.791], [8.601, 4.454, 10.08], [1.224, 7.206, 6.497], [8.908, 5.531, 2.38], [8.019, 1.494, 5.24], [7.739, 1.771, 0.208], [8.692, 4.416, 7.162], [9.348, 9.83, 0.664], [9.244, 8.392, 8.793], [7.481, 6.932, 7.861], [4.014, 3.191, 8.339], [2.223, 6.664, 9.665], [2.96, 6.278, 4.442], [7.168, 8.773, 6.101], [2.747, 5.342, 7.129], [1.038, 9.317, 9.701], [4.929, 0.385, 7.093], [10.095, 7.28, 0.363], [4.796, 6.435, 9.011], [3.9, 5.609, 0.887], [2.049, 10.307, 1.486], [8.672, 0.641, 2.604], [6.058, 3.733, 0.496], [0.613, 5.943, 4.11], [4.697, 8.191, 6.565], [8.535, 6.495, 4.957], [2.823, 2.149, 6.306], [5.546, 5.757, 6.631], [6.852, 2.657, 2.875], [1.95, 7.354, 1.797], [2.886, 0.889, 9.035], [1.734, 2.958, 4.054], [3.993, 9.036, 2.901], [0.942, 4.107, 6.191], [6.633, 9.532, 1.149], [8.162, 8.379, 3.241], [1.964, 9.948, 6.731], [6.26, 8.801, 8.855], [4.361, 3.254, 4.429], [0.412, 1.64, 0.117], [9.45, 2.83, 1.961], [1.246, 3.331, 8.641], [9.681, 9.222, 5.845], [4.938, 1.028, 2.109], [0.13, 5.608, 8.444], [9.351, 3.592, 4.445], [9.829, 2.244, 6.836], [8.142, 0.139, 7.647], [6.736, 3.779, 5.523], [0.096, 0.988, 4.74], [4.083, 8.249, 0.236], [2.962, 2.74, 0.302]], "Si": [[4.556, 0.042, 3.294], [10.055, 8.755, 10.111], [3.795, 6.68, 10.185], [3.085, 2.342, 4.62], [3.893, 2.135, 9.61]], "Zn": [[8.845, 6.202, 9.008], [7.498, 5.664, 6.317], [6.435, 0.813, 8.392], [5.484, 3.905, 7.177], [1.331, 0.151, 3.48], [7.371, 6.728, 2.548], [4.422, 6.686, 5.426]]}}, "structure_relaxed_by_dft": {"cubic_cell_side_angstrom": 10.464, "positions_angstrom": {"Al": [[5.965, 8.381, 0.099], [9.256, 0.559, 6.161], [8.455, 2.159, 3.539], [8.09, 9.607, 2.009], [9.398, 4.38, 1.196], [10.292, 3.968, 7.664], [2.993, 8.827, 1.549], [0.317, 2.713, 5.14], [1.63, 0.352, 10.31], [8.025, 2.897, 6.444], [2.492, 3.589, 7.41], [6.161, 1.954, 1.254], [1.7, 5.64, 5.563], [5.958, 3.746, 3.945], [7.332, 3.265, 9.759], [9.454, 5.319, 4.021], [8.432, 8.267, 4.974], [1.323, 3.192, 10.418], [1.081, 6.377, 0.588], [9.299, 1.316, 1.001], [1.755, 7.164, 3.527], [5.677, 7.236, 7.745], [5.595, 9.619, 5.983], [0.979, 8.855, 5.882], [5.57, 5.251, 1.279], [3.167, 0.541, 7.234], [1.595, 6.412, 8.014], [7.834, 8.835, 7.855]], "O": [[3.231, 0.793, 4.075], [6.939, 2.792, 8.069], [1.326, 8.732, 4.141], [5.308, 1.474, 9.994], [5.949, 5.279, 3.023], [5.67, 10.284, 4.408], [0.69, 4.661, 0.752], [6.428, 6.769, 0.787], [8.606, 4.443, 10.075], [1.227, 7.206, 6.494], [8.902, 5.528, 2.381], [8.025, 1.5, 5.241], [7.74, 1.774, 0.21], [8.688, 4.416, 7.169], [9.346, 9.836, 0.664], [9.233, 8.388, 8.794], [7.468, 6.936, 7.848], [4.011, 3.191, 8.344], [2.218, 6.666, 9.666], [2.959, 6.26, 4.435], [7.172, 8.78, 6.097], [2.744, 5.337, 7.13], [1.036, 9.314, 9.692], [4.921, 0.379, 7.09], [10.096, 7.284, 0.38], [4.786, 6.445, 8.997], [3.9, 5.602, 0.879], [2.046, 10.3, 1.489], [8.677, 0.648, 2.604], [6.06, 3.734, 0.497], [0.609, 5.937, 4.118], [4.705, 8.189, 6.531], [8.537, 6.498, 4.957], [2.824, 2.15, 6.314], [5.536, 5.75, 6.627], [6.852, 2.66, 2.874], [1.961, 7.353, 1.798], [2.887, 0.886, 9.039], [1.732, 2.96, 4.06], [4.008, 9.039, 2.903], [0.944, 4.098, 6.198], [6.634, 9.533, 1.143], [8.163, 8.389, 3.242], [1.951, 9.955, 6.733], [6.252, 8.807, 8.844], [4.365, 3.247, 4.431], [0.416, 1.638, 0.119], [9.451, 2.834, 1.963], [1.244, 3.327, 8.651], [9.681, 9.22, 5.844], [4.927, 1.048, 2.103], [0.132, 5.608, 8.437], [9.351, 3.594, 4.442], [9.826, 2.247, 6.844], [8.143, 0.139, 7.643], [6.74, 3.776, 5.522], [0.101, 0.99, 4.746], [4.083, 8.25, 0.237], [2.966, 2.744, 0.312]], "Si": [[4.561, 0.055, 3.292], [10.05, 8.751, 10.111], [3.793, 6.681, 10.18], [3.085, 2.341, 4.627], [3.895, 2.135, 9.617]], "Zn": [[8.829, 6.175, 8.974], [7.486, 5.655, 6.301], [6.428, 0.787, 8.41], [5.474, 3.898, 7.176], [1.328, 0.143, 3.476], [7.375, 6.742, 2.538], [4.435, 6.674, 5.395]]}}, "run_times": ["melt and quench on the learned potential PET-MAD-S 1.6 (with VASP's single points, to correct its pressure), 6 runs (99 to 102 atoms): 4,097 to 4,565 s each on 4 vCPUs (AMD EPYC).", "r²SCAN+rVV10 relaxation in VASP, 6 runs (99 to 102 atoms): 334 to 810 s each on 16 vCPUs (AMD EPYC, Intel Xeon).", "r²SCAN response to a field in VASP, 4 runs (99 to 102 atoms): 506 to 1,031 s each on 16 vCPUs (Intel Xeon).", "r²SCAN+rVV10 force constants in VASP, 4 runs (99 to 102 atoms): 761 to 1,131 s each on 16 vCPUs (AMD EPYC).", "r²SCAN+rVV10 elastic constants in VASP, 5 runs (99 to 102 atoms): 1,005 to 1,939 s each on 16 vCPUs (AMD EPYC, Intel Xeon).", "HSE06 levels in VASP, 4 runs (99 to 102 atoms): 124 to 178 s each on 16 vCPUs (AMD EPYC).", "r²SCAN optical spectrum in VASP, 4 runs (99 to 102 atoms): 425 to 583 s each on 16 vCPUs (AMD EPYC, Intel Xeon).", "r²SCAN+rVV10 elastic constants in VASP, with no result: 1,765 s on 16 vCPUs (AMD EPYC)."]}